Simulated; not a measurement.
{"formula": "Y2Ti2O7", "space_group": "Fd-3m", "property": "the elastic constants, and the bulk, shear and Young's moduli", "method": {"name": "small strains, starting from the crystal as relaxed in PBE+D3", "program": "our DFT code", "run_in": "PBE+D3", "as_run": ["Our DFT code strained the relaxed crystal, in PBE+D3."], "in_general": "The cell is strained slightly along each independent direction, its atoms are relaxed, and the elastic constants are read from the stresses, in the ground state's own method and magnetic order. The moduli are Hill's means for a dense polycrystal at 0 K. They say how a perfect crystal gives at first, and nothing of when it yields or breaks. Our DFT code, VASP or ABINIT gives the forces and stresses, and our own scripts fit the constants to them. Outside our DFT code they also relax the atoms, and they correct VASP's stress for its cutoff."}, "notes": ["Our DFT code strained the relaxed crystal, in PBE+D3."], "structure": {"origin_choice": 2, "cell": {"a": 10.095}, "sites": [["Y", "16c", 0, 0, 0], ["Ti", "16d", 0.5, 0.5, 0.5], ["O", "8a", 0.125, 0.125, 0.125], ["O", "48f", 0.4198, 0.125, 0.125]], "relaxed_in": "PBE+D3", "starting_structure": "a measured one from the Crystallography Open Database"}, "values": {"bulk_modulus_in_GPa": 193, "shear_modulus_in_GPa": 104, "Young's_modulus_in_GPa": 264}, "notes_on_the_results": {"notes": ["Elastic constants in GPa (atoms relaxed under strains of about 1%): C₁₁ = 343, C₁₂ = 118, C₄₄ = 98.4.", "A polycrystal, by Hill's mean: bulk modulus 193 GPa, shear modulus 104 GPa, Young's modulus 264 GPa, Poisson's ratio 0.27."]}, "run_times": {"this_calculation": ["Our DFT code, PBE+D3 relaxation in a fixed cell for the elastic constants, 2 runs (22 atoms, 4×4×4 k-mesh, 5 steps): 53 to 55 s each on 4 vCPUs (Intel Xeon)."]}}